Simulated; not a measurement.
{"series": "on β-Si₃N₄(0001) with 6.0 NH₂ and 6.0 NH per nm²: first ZrCl₄ binds at N–H and loses Cl as HCl; and in this step NH₃ replaces the grafted group's Cl with NH₂, releasing HCl, with or without a helper, whose own adsorption counts in energies from the gas", "what_changes": "the helping molecule", "about": "These values are gathered from the members' own records, and the series may have further members that aren't given here. A pair of members is compared in the methods that have both. The methods disagree on it if two put it in opposite orders, each by more than any stated margin, and it's otherwise too close to tell if one is within that margin. Signs are counted likewise. A percentage is null where the mean size is within the margin. Agreement between methods doesn't show that they're right.", "quantities": [{"quantity": "the barrier from the lowest earlier minimum on the surface to the saddle, in eV", "methods_and_checks": ["Plane-wave PAW DFT on slabs in the DFT code, with no zero-point terms. A learned potential proposed the structures, r²SCAN+rVV10 converged them, and any other method is a single point on those. This sort of step missed our check against measurements. Against 4 measured apparent activation energies, of silanes with silica's OH and of water with Al–CH₃, with zero-point terms added, r²SCAN+rVV10 was off by 0.27 eV on average (31% of their mean size), and too low in 2. On the same structures the error was 0.26 eV (30%) in HSE06-D3(BJ), 0.28 eV (33%) in rev-vdW-DF2, 0.48 eV (56%) in RPBE. Of 5 differences over 0.3 eV between those cases, r²SCAN+rVV10 had the right sign in 3, and was off by 0.45 eV (55%) on average. One reference was measured in supercritical CO₂, and one is our slope through two measured rates. No barrier of a metal precursor, or on a nitride, was checked. As a rough test of energies, one molecule's ligand exchanges in r²SCAN+rVV10 released this share of a whole cycle's measured heat, which includes the film's condensation: 72% for Al₂O₃. RPBE has no dispersion term, so can put a state that dispersion binds, as it does a large adsorbed molecule, far too high. The methods' agreement is therefore also counted without it."], "members": [{"member": "none", "note": "Its own record lists a doubt. Its saddle is very loose, or another motion's.", "r²SCAN+rVV10": 1.42, "HSE06-D3(BJ)": 1.43, "rev-vdW-DF2": 1.36, "RPBE": 1.52, "ωB97M-V": 1.4}, {"member": "one NH₃ from the gas, which leaves bound to the hydrogen halide", "r²SCAN+rVV10": 0.6, "HSE06-D3(BJ)": 0.64, "rev-vdW-DF2": 0.63, "RPBE": 0.81, "ωB97M-V": 0.7}], "agreement": {"margin": 0.03, "all methods but RPBE": {"on_each_member's_sign": {"agree": 2, "disagree": 0}, "on_each_pair's_order": {"agree": 1, "disagree": 0}}, "all methods": {"on_each_member's_sign": {"agree": 2, "disagree": 0}, "on_each_pair's_order": {"agree": 1, "disagree": 0}}, "HSE06-D3(BJ) against r²SCAN+rVV10": {"on_each_member's_sign": {"agree": 2, "disagree": 0}, "on_each_pair's_order": {"agree": 1, "disagree": 0}, "mean_difference": 0.025, "mean_absolute_difference_as_percent_of_the_mean_size": 2.5, "mean_absolute_difference_in_changes_between_members_as_percent_of_their_mean_size": 3.7}, "rev-vdW-DF2 against r²SCAN+rVV10": {"on_each_member's_sign": {"agree": 2, "disagree": 0}, "on_each_pair's_order": {"agree": 1, "disagree": 0}, "mean_difference": -0.015, "mean_absolute_difference_as_percent_of_the_mean_size": 4.5, "mean_absolute_difference_in_changes_between_members_as_percent_of_their_mean_size": 11.0}, "ωB97M-V against r²SCAN+rVV10": {"on_each_member's_sign": {"agree": 2, "disagree": 0}, "on_each_pair's_order": {"agree": 1, "disagree": 0}, "mean_difference": 0.04, "mean_absolute_difference_as_percent_of_the_mean_size": 5.9, "mean_absolute_difference_in_changes_between_members_as_percent_of_their_mean_size": 14.6}, "RPBE against r²SCAN+rVV10": {"on_each_member's_sign": {"agree": 2, "disagree": 0}, "on_each_pair's_order": {"agree": 1, "disagree": 0}, "mean_difference": 0.155, "mean_absolute_difference_as_percent_of_the_mean_size": 15.3, "mean_absolute_difference_in_changes_between_members_as_percent_of_their_mean_size": 13.4}}}, {"quantity": "the largest rise on the whole way from the reactants to the products, any desorption included, in eV", "methods_and_checks": ["Plane-wave PAW DFT on slabs in the DFT code, with no zero-point terms. A learned potential proposed the structures, r²SCAN+rVV10 converged them, and any other method is a single point on those. This sort of step missed our check against measurements. Against 4 measured apparent activation energies, of silanes with silica's OH and of water with Al–CH₃, with zero-point terms added, r²SCAN+rVV10 was off by 0.27 eV on average (31% of their mean size), and too low in 2. On the same structures the error was 0.26 eV (30%) in HSE06-D3(BJ), 0.28 eV (33%) in rev-vdW-DF2, 0.48 eV (56%) in RPBE. Of 5 differences over 0.3 eV between those cases, r²SCAN+rVV10 had the right sign in 3, and was off by 0.45 eV (55%) on average. One reference was measured in supercritical CO₂, and one is our slope through two measured rates. No barrier of a metal precursor, or on a nitride, was checked. As a rough test of energies, one molecule's ligand exchanges in r²SCAN+rVV10 released this share of a whole cycle's measured heat, which includes the film's condensation: 72% for Al₂O₃. RPBE has no dispersion term, so can put a state that dispersion binds, as it does a large adsorbed molecule, far too high. The methods' agreement is therefore also counted without it."], "members": [{"member": "none", "note": "Its own record lists a doubt.", "r²SCAN+rVV10": 1.84, "HSE06-D3(BJ)": 1.88, "rev-vdW-DF2": 1.75, "RPBE": 1.52, "ωB97M-V": 1.79}, {"member": "one NH₃ from the gas, which leaves bound to the hydrogen halide", "r²SCAN+rVV10": 1.71, "HSE06-D3(BJ)": 1.75, "rev-vdW-DF2": 1.62, "RPBE": 1.27, "ωB97M-V": 1.84}], "agreement": {"margin": 0.03, "all methods but RPBE": {"on_each_member's_sign": {"agree": 2, "disagree": 0}, "on_each_pair's_order": {"agree": 0, "disagree": 1}}, "all methods": {"on_each_member's_sign": {"agree": 2, "disagree": 0}, "on_each_pair's_order": {"agree": 0, "disagree": 1}}, "HSE06-D3(BJ) against r²SCAN+rVV10": {"on_each_member's_sign": {"agree": 2, "disagree": 0}, "on_each_pair's_order": {"agree": 1, "disagree": 0}, "mean_difference": 0.04, "mean_absolute_difference_as_percent_of_the_mean_size": 2.3, "mean_absolute_difference_in_changes_between_members_as_percent_of_their_mean_size": 0.0}, "rev-vdW-DF2 against r²SCAN+rVV10": {"on_each_member's_sign": {"agree": 2, "disagree": 0}, "on_each_pair's_order": {"agree": 1, "disagree": 0}, "mean_difference": -0.09, "mean_absolute_difference_as_percent_of_the_mean_size": 5.1, "mean_absolute_difference_in_changes_between_members_as_percent_of_their_mean_size": 0.0}, "ωB97M-V against r²SCAN+rVV10": {"on_each_member's_sign": {"agree": 2, "disagree": 0}, "on_each_pair's_order": {"agree": 0, "disagree": 1}, "mean_difference": 0.04, "mean_absolute_difference_as_percent_of_the_mean_size": 5.1, "mean_absolute_difference_in_changes_between_members_as_percent_of_their_mean_size": 138.5}, "RPBE against r²SCAN+rVV10": {"on_each_member's_sign": {"agree": 2, "disagree": 0}, "on_each_pair's_order": {"agree": 1, "disagree": 0}, "mean_difference": -0.38, "mean_absolute_difference_as_percent_of_the_mean_size": 21.4, "mean_absolute_difference_in_changes_between_members_as_percent_of_their_mean_size": 92.3}}}, {"quantity": "the saddle's energy from the gas, in eV", "methods_and_checks": ["Plane-wave PAW DFT on slabs in the DFT code, with no zero-point terms. A learned potential proposed the structures, r²SCAN+rVV10 converged them, and any other method is a single point on those. This sort of step missed our check against measurements. Against 4 measured apparent activation energies, of silanes with silica's OH and of water with Al–CH₃, with zero-point terms added, r²SCAN+rVV10 was off by 0.27 eV on average (31% of their mean size), and too low in 2. On the same structures the error was 0.26 eV (30%) in HSE06-D3(BJ), 0.28 eV (33%) in rev-vdW-DF2, 0.48 eV (56%) in RPBE. Of 5 differences over 0.3 eV between those cases, r²SCAN+rVV10 had the right sign in 3, and was off by 0.45 eV (55%) on average. One reference was measured in supercritical CO₂, and one is our slope through two measured rates. No barrier of a metal precursor, or on a nitride, was checked. As a rough test of energies, one molecule's ligand exchanges in r²SCAN+rVV10 released this share of a whole cycle's measured heat, which includes the film's condensation: 72% for Al₂O₃. RPBE has no dispersion term, so can put a state that dispersion binds, as it does a large adsorbed molecule, far too high. The methods' agreement is therefore also counted without it."], "members": [{"member": "none", "note": "Its own record lists a doubt. Its saddle is very loose, or another motion's.", "r²SCAN+rVV10": 0.92, "HSE06-D3(BJ)": 0.93, "rev-vdW-DF2": 0.9, "RPBE": 1.32, "ωB97M-V": 0.9}, {"member": "one NH₃ from the gas, which leaves bound to the hydrogen halide", "r²SCAN+rVV10": -0.31, "HSE06-D3(BJ)": -0.29, "rev-vdW-DF2": -0.24, "RPBE": 0.42, "ωB97M-V": -0.2}], "agreement": {"margin": 0.03, "all methods but RPBE": {"on_each_member's_sign": {"agree": 2, "disagree": 0}, "on_each_pair's_order": {"agree": 1, "disagree": 0}}, "all methods": {"on_each_member's_sign": {"agree": 1, "disagree": 1}, "on_each_pair's_order": {"agree": 1, "disagree": 0}}, "HSE06-D3(BJ) against r²SCAN+rVV10": {"on_each_member's_sign": {"agree": 2, "disagree": 0}, "on_each_pair's_order": {"agree": 1, "disagree": 0}, "mean_difference": 0.015, "mean_absolute_difference_as_percent_of_the_mean_size": 2.4, "mean_absolute_difference_in_changes_between_members_as_percent_of_their_mean_size": 0.8}, "rev-vdW-DF2 against r²SCAN+rVV10": {"on_each_member's_sign": {"agree": 2, "disagree": 0}, "on_each_pair's_order": {"agree": 1, "disagree": 0}, "mean_difference": 0.025, "mean_absolute_difference_as_percent_of_the_mean_size": 7.3, "mean_absolute_difference_in_changes_between_members_as_percent_of_their_mean_size": 7.3}, "ωB97M-V against r²SCAN+rVV10": {"on_each_member's_sign": {"agree": 2, "disagree": 0}, "on_each_pair's_order": {"agree": 1, "disagree": 0}, "mean_difference": 0.045, "mean_absolute_difference_as_percent_of_the_mean_size": 10.6, "mean_absolute_difference_in_changes_between_members_as_percent_of_their_mean_size": 10.6}, "RPBE against r²SCAN+rVV10": {"on_each_member's_sign": {"agree": 1, "disagree": 1}, "on_each_pair's_order": {"agree": 1, "disagree": 0}, "mean_difference": 0.565, "mean_absolute_difference_as_percent_of_the_mean_size": 91.9, "mean_absolute_difference_in_changes_between_members_as_percent_of_their_mean_size": 26.8}}}, {"quantity": "the adsorption energy, in eV", "methods_and_checks": ["Plane-wave PAW DFT on slabs in the DFT code, with no zero-point terms. A learned potential proposed the structures, r²SCAN+rVV10 converged them, and any other method is a single point on those. This sort of step missed our check against measurements. Against 4 measured apparent activation energies, of silanes with silica's OH and of water with Al–CH₃, with zero-point terms added, r²SCAN+rVV10 was off by 0.27 eV on average (31% of their mean size), and too low in 2. On the same structures the error was 0.26 eV (30%) in HSE06-D3(BJ), 0.28 eV (33%) in rev-vdW-DF2, 0.48 eV (56%) in RPBE. Of 5 differences over 0.3 eV between those cases, r²SCAN+rVV10 had the right sign in 3, and was off by 0.45 eV (55%) on average. One reference was measured in supercritical CO₂, and one is our slope through two measured rates. No barrier of a metal precursor, or on a nitride, was checked. As a rough test of energies, one molecule's ligand exchanges in r²SCAN+rVV10 released this share of a whole cycle's measured heat, which includes the film's condensation: 72% for Al₂O₃. RPBE has no dispersion term, so can put a state that dispersion binds, as it does a large adsorbed molecule, far too high. The methods' agreement is therefore also counted without it."], "members": [{"member": "none", "note": "Its own record lists a doubt.", "r²SCAN+rVV10": -0.5, "HSE06-D3(BJ)": -0.5, "rev-vdW-DF2": -0.47, "RPBE": -0.2, "ωB97M-V": -0.49}, {"member": "one NH₃ from the gas, which leaves bound to the hydrogen halide", "r²SCAN+rVV10": -0.92, "HSE06-D3(BJ)": -0.93, "rev-vdW-DF2": -0.87, "RPBE": -0.39, "ωB97M-V": -0.91}], "agreement": {"margin": 0.03, "all methods but RPBE": {"on_each_member's_sign": {"agree": 2, "disagree": 0}, "on_each_pair's_order": {"agree": 1, "disagree": 0}}, "all methods": {"on_each_member's_sign": {"agree": 2, "disagree": 0}, "on_each_pair's_order": {"agree": 1, "disagree": 0}}, "HSE06-D3(BJ) against r²SCAN+rVV10": {"on_each_member's_sign": {"agree": 2, "disagree": 0}, "on_each_pair's_order": {"agree": 1, "disagree": 0}, "mean_difference": -0.005, "mean_absolute_difference_as_percent_of_the_mean_size": 0.7, "mean_absolute_difference_in_changes_between_members_as_percent_of_their_mean_size": 2.4}, "rev-vdW-DF2 against r²SCAN+rVV10": {"on_each_member's_sign": {"agree": 2, "disagree": 0}, "on_each_pair's_order": {"agree": 1, "disagree": 0}, "mean_difference": 0.04, "mean_absolute_difference_as_percent_of_the_mean_size": 5.6, "mean_absolute_difference_in_changes_between_members_as_percent_of_their_mean_size": 4.8}, "ωB97M-V against r²SCAN+rVV10": {"on_each_member's_sign": {"agree": 2, "disagree": 0}, "on_each_pair's_order": {"agree": 1, "disagree": 0}, "mean_difference": 0.01, "mean_absolute_difference_as_percent_of_the_mean_size": 1.4, "mean_absolute_difference_in_changes_between_members_as_percent_of_their_mean_size": 0.0}, "RPBE against r²SCAN+rVV10": {"on_each_member's_sign": {"agree": 2, "disagree": 0}, "on_each_pair's_order": {"agree": 1, "disagree": 0}, "mean_difference": 0.415, "mean_absolute_difference_as_percent_of_the_mean_size": 58.5, "mean_absolute_difference_in_changes_between_members_as_percent_of_their_mean_size": 54.8}}}, {"quantity": "the reaction energy, in eV", "methods_and_checks": ["Plane-wave PAW DFT on slabs in the DFT code, with no zero-point terms. A learned potential proposed the structures, r²SCAN+rVV10 converged them, and any other method is a single point on those. This sort of step missed our check against measurements. Against 4 measured apparent activation energies, of silanes with silica's OH and of water with Al–CH₃, with zero-point terms added, r²SCAN+rVV10 was off by 0.27 eV on average (31% of their mean size), and too low in 2. On the same structures the error was 0.26 eV (30%) in HSE06-D3(BJ), 0.28 eV (33%) in rev-vdW-DF2, 0.48 eV (56%) in RPBE. Of 5 differences over 0.3 eV between those cases, r²SCAN+rVV10 had the right sign in 3, and was off by 0.45 eV (55%) on average. One reference was measured in supercritical CO₂, and one is our slope through two measured rates. No barrier of a metal precursor, or on a nitride, was checked. As a rough test of energies, one molecule's ligand exchanges in r²SCAN+rVV10 released this share of a whole cycle's measured heat, which includes the film's condensation: 72% for Al₂O₃. RPBE has no dispersion term, so can put a state that dispersion binds, as it does a large adsorbed molecule, far too high. The methods' agreement is therefore also counted without it."], "members": [{"member": "none", "note": "Its own record lists a doubt.", "r²SCAN+rVV10": 1.27, "HSE06-D3(BJ)": 1.27, "rev-vdW-DF2": 1.19, "RPBE": 1.21, "ωB97M-V": 1.27}, {"member": "one NH₃ from the gas, which leaves bound to the hydrogen halide", "r²SCAN+rVV10": 0.79, "HSE06-D3(BJ)": 0.83, "rev-vdW-DF2": 0.74, "RPBE": 0.88, "ωB97M-V": 0.93}], "agreement": {"margin": 0.03, "all methods but RPBE": {"on_each_member's_sign": {"agree": 2, "disagree": 0}, "on_each_pair's_order": {"agree": 1, "disagree": 0}}, "all methods": {"on_each_member's_sign": {"agree": 2, "disagree": 0}, "on_each_pair's_order": {"agree": 1, "disagree": 0}}, "HSE06-D3(BJ) against r²SCAN+rVV10": {"on_each_member's_sign": {"agree": 2, "disagree": 0}, "on_each_pair's_order": {"agree": 1, "disagree": 0}, "mean_difference": 0.02, "mean_absolute_difference_as_percent_of_the_mean_size": 1.9, "mean_absolute_difference_in_changes_between_members_as_percent_of_their_mean_size": 8.3}, "rev-vdW-DF2 against r²SCAN+rVV10": {"on_each_member's_sign": {"agree": 2, "disagree": 0}, "on_each_pair's_order": {"agree": 1, "disagree": 0}, "mean_difference": -0.065, "mean_absolute_difference_as_percent_of_the_mean_size": 6.3, "mean_absolute_difference_in_changes_between_members_as_percent_of_their_mean_size": 6.3}, "ωB97M-V against r²SCAN+rVV10": {"on_each_member's_sign": {"agree": 2, "disagree": 0}, "on_each_pair's_order": {"agree": 1, "disagree": 0}, "mean_difference": 0.07, "mean_absolute_difference_as_percent_of_the_mean_size": 6.8, "mean_absolute_difference_in_changes_between_members_as_percent_of_their_mean_size": 29.2}, "RPBE against r²SCAN+rVV10": {"on_each_member's_sign": {"agree": 2, "disagree": 0}, "on_each_pair's_order": {"agree": 1, "disagree": 0}, "mean_difference": 0.015, "mean_absolute_difference_as_percent_of_the_mean_size": 7.3, "mean_absolute_difference_in_changes_between_members_as_percent_of_their_mean_size": 31.3}}}]}